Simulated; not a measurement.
{"formula": "Np2AmO6", "space_group": "P-3m1", "property": "band gap", "method": {"name": "HSE06, without phonons or spin–orbit coupling", "program": "dft"}, "notes": ["HSE06 exaggerates a metal's splitting of the spins, and can make a half-metal of one that really has no such gap, or no moments.", "The calculation keeps the crystal's symmetry, so it could miss a gap that needs orbitals or charges to order, or atoms to pair.", "The remaining notes are on the crystal's structure and ground state.", "Nearly all the compounds of Am from which the hull is built are copies of like elements' compounds, so a missing competing phase is likelier than usual.", "A partly filled 5f shell has several states in r²SCAN, and a calculation can end in one that is up to 0.1 eV per atom above the lowest, with another gap and another ranking of the magnetic orders. In our tests against measurement, r²SCAN bound trivalent americium too weakly, by about 0.8 eV for each Am atom, and tetravalent by 0.4. So it can make americium divalent where it really isn't.", "The ground state's moments on neptunium and americium are the spins alone, without the orbital moments that spin–orbit coupling brings. The real moments on neptunium and americium, and their order, may be quite different, or they may vanish.", "r²SCAN can give a metal moments that are too large, or that the real one lacks, and can choose the wrong order."], "caution": "Some of these results are doubtful; see the notes after them.", "values": {"band_gap_eV": 0.0, "gap_of_one_spin_eV": 5.34}, "structure": {"cell": {"a": 3.842, "c": 9.274}, "sites": [["Np", "2d", "1/3", "2/3", 0.3326], ["Am", "1a", 0, 0, 0], ["O", "2c", 0, 0, 0.2592], ["O", "2d", "1/3", "2/3", 0.0915], ["O", "2d", "1/3", "2/3", 0.581]], "relaxed_in": "r²SCAN", "starting_structure": "a guess, made by putting other elements into another crystal's structure, with its cell estimated from like compounds, by learned potentials and a fit to DFT's volumes"}, "ground_state": {"method": "r²SCAN", "program": "dft", "energy_above_hull_meV_per_atom": 4, "band_gap_eV": 0.0, "band_gap_with_spin_orbit_eV": 0.0, "magnetic_order": "ferromagnetic"}, "notes_on_the_results": {"notes": ["It is a half-metal in HSE06: the minority spin has a gap of 5.34 eV, with the Fermi level about 2.3 eV above the gap's lower edge.", "HSE06's state is the lower of two that were found with the d or f orbitals filled differently, by 11 meV per atom.", "In r²SCAN it is a half-metal too.", "The remaining notes are on the crystal's structure and ground state.", "r²SCAN puts the filled 5f levels of neptunium and americium too high and the empty ones too low, which can close a gap, and then makes its magnetic order unreliable. Such salts are usually insulators, so the real crystal may well have a gap."], "on_the_method": {"known_error": "In our tests HSE06 and r²SCAN disagreed on which magnets are half-metals, as on Co₂MnSi and Co₂FeSi, and we have no test of one spin's gap against measurement."}}, "run_times": {"this_property": ["HSE06 single point with band energies, 2 runs (9 atoms, 144 k-points, bands at 8 k-points, spin-polarised): 5.2 to 20 min each on 16 vCPUs.", "PBEsol+U single point, 3 runs (9 atoms, 36 k-points, spin-polarised): 15 s each on 4 vCPUs (Intel Xeon), summing to 45 s.", "PBEsol+U search for the lowest filling of the orbitals (9 atoms, 36 k-points, spin-polarised, light settings): 2.4 min on 4 vCPUs (Intel Xeon).", "HSE06 single point with band energies, with its SCF unconverged, 2 runs (9 atoms, 144 k-points, bands at 8 k-points, spin-polarised): 34 to 79 s each on 16 vCPUs (AMD EPYC).", "Together these used 7.3 vCPU-hours."]}}